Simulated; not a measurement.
{"formula": "Pb3Mg3(TeO6)(PO4)2", "space_group": "P321", "property": "lattice thermal conductivity", "of": {"temperature_K": 600}, "method": {"name": "the phonons' Boltzmann equation by relaxation times, with three-phonon and isotope scattering, and wave-like tunnelling between branches, on forces from r²SCAN", "program": "The DFT code and phono3py 4.13, with our own scripts for the force constants", "known_error": "In our tests near 300 K, some in PBEsol, crystals that were too anharmonic for this method or had imaginary modes came out at 0.3 to 4 times the measured value."}, "notes": ["The vibrations are calculated without spin–orbit coupling, which can shift them with such heavy atoms.", "The remaining notes are on the crystal's structure and ground state.", "The gap in r²SCAN is typically 20 to 30% too narrow, by our tests.", "With spin–orbit coupling a gap in r²SCAN is usually too narrow, so it needn't be nearer the real one than the gap without."], "caution": "Some of these results are doubtful; see the notes after them.", "structure": {"cell": {"a": 8.426, "c": 5.217}, "sites": [["Pb", "3e", 0.4026, 0, 0], ["Mg", "3f", 0.7493, 0, 0.5], ["P", "2d", "1/3", "2/3", 0.5472], ["Te", "1a", 0, 0, 0], ["O", "2d", "1/3", "2/3", 0.2542], ["O", "6g", 0.0878, 0.213, 0.2147], ["O", "6g", 0.1954, 0.7199, 0.6576]], "relaxed_in": "r²SCAN", "starting_structure": "a measured one from the Crystallography Open Database"}, "values": {"conductivity_W_per_m_K": null}, "ground_state": {"method": "r²SCAN", "program": "dft", "energy_above_hull_meV_per_atom": 0, "magnetic_order": "none"}, "notes_on_the_results": {"notes": ["The conductivity isn't settled, since the fitted force constants give imaginary phonons, among them one of 2i cm⁻¹ at K (in the Brillouin zone of P321), moving the atoms mostly perpendicular to c, with 78% of its kinetic energy on Pb and 16% on O, which may be the fit's error or a real instability.", "With the imaginary modes simply left out, phono3py gives 0.87 W/(m K) at 600 K, as a mean over directions, with principal values from 0.86 to 0.90. That is by relaxation times and tunnelling, and without four-phonon scattering. It may be far off, and counts as no value. In our test in DFT, five real crystals with modes of up to 110i cm⁻¹ came out at 0.3 to 1.9 times their measured conductivities.", "In its harmonic spectrum, by frozen waves, a mode at Γ or on the zone's boundary is too soft, beside the calculation's noise, to be sure of its frequency or that it's real."]}, "run_times": {"this_property": ["Drawing of randomly displaced supercells: 2 s on 4 vCPUs (AMD EPYC).", "r²SCAN single point, 64 runs: from 7 s (69 atoms, 4 k-points) to 38 s (115 atoms, 2×2×2 k-mesh) on 16 vCPUs (AMD EPYC), summing to 16 min.", "r²SCAN single point, 2 runs (92 atoms, 2 k-points): 19 to 22 s each on 4 vCPUs (AMD EPYC).", "r²SCAN DFPT permittivity and Born charges with their ground state (23 atoms, 36 k-points, further k-points of its own for the field's response): 18 s on 16 vCPUs (AMD EPYC).", "phono3py, harmonic phonons, after a fit of force constants to given forces (23 atoms, 225 q-points): 94 s on 16 vCPUs (AMD EPYC).", "phono3py, phonon Boltzmann transport by relaxation times with three-phonon scattering, after a fit of force constants to given forces (23 atoms, 225 q-points): 2.5 min on 16 vCPUs (AMD EPYC).", "Together these used 5.4 vCPU-hours."]}}